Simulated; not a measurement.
{"formula": "SrGaTeO6", "space_group": "P-31c", "property": "Bader charges", "method": {"name": "r²SCAN, with Bader's analysis of the density", "program": "our DFT code", "known_error": "In our tests on over 100 crystals, our DFT code's and VASP's mean charges of an element differed by 0.01 e in the median, and by about 0.3 e at most, in perchlorates, where our DFT code's match a calculation with all the electrons."}, "notes": ["A Bader charge is not an oxidation state: in a salt it's usually smaller, and in an alloy it also counts how the atoms share the space.", "Our own script averages the atoms' charges, and gives any maximum of the density on a bond between two like atoms of a non-metal or metalloid to those atoms.", "Electrons between the atoms, as in an electride, count as an atom's unless the density has a maximum there.", "The values leave out spin–orbit coupling.", "The remaining notes are on the crystal's structure and ground state.", "Without a U, r²SCAN can turn an insulating oxide or halide with moments into a metal.", "r²SCAN can give a metal moments that are too large, or that the real one lacks, and can choose the wrong order."], "structure": {"cell": {"a": 5.184, "c": 10.719}, "sites": [["Sr", "2b", 0, 0, 0], ["Ga", "2c", "1/3", "2/3", 0.25], ["Te", "2d", "2/3", "1/3", 0.25], ["O", "12i", 0.0084, 0.3827, 0.649]], "relaxed_in": "r²SCAN", "starting_structure": "a calculated one from the Alexandria database"}, "values": {"mean_charges_e": {"Sr": 1.71, "Ga": 2.01, "Te": 3.45, "O": -1.2}, "mean_basin_volumes_Å3": {"Sr": 17.6, "Ga": 7.0, "Te": 8.4, "O": 15.3}}, "ground_state": {"method": "r²SCAN", "program": "our DFT code", "energy_above_hull_meV_per_atom": 122, "magnetic_order": "ferromagnetic", "kind_of_order_is_decided_in_this_method": false}, "run_times": {"this_property": ["Our DFT code, r²SCAN single point with Bader charges (18 atoms, 500 k-points, spin-polarised): 22 s on 16 vCPUs (AMD EPYC)."]}}